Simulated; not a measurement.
{"formula": "Hf6AlBi2", "space_group": "P-62m", "property": "optical response and colour of a metal", "method": {"name": "r²SCAN", "program": "dft", "known_error": "In our tests on 21 metals, its reflectance near 633 nm missed the measured one by 4 percentage points in the median, but by 19 to 28 in copper, TiN and AuAl₂, and in an earlier test by 38 in VN."}, "notes": ["The spectrum is that of independent particles, without local fields or spin–orbit coupling. The free electrons' damping isn't calculated, but taken as 0.1 eV. The transitions between bands are smeared by 0.1 eV, and their lifetimes, which would smooth peaks and dips, are left out.", "A reflectance is a flat surface's at normal incidence, and the colour is that of its mirror reflection in daylight. They and ε are means over polarisations. The film is free-standing and has that mean ε, and the sunlight is AM1.5G. The sphere is far smaller than the wavelength, and a value for a range is a mean over photon energy. The dip is the lowest clear local minimum from 390 to 750 nm, and its place is only rough.", "The lowest plasmon is taken as the first energy at which ε₁ rises through zero with an ε₂ under 2, or under 5 if that zero is sharp. The strongest peak of energy loss can lie far higher. Over 8 eV ε₁ often grazes zero, so the plasmon can be many eV wide, and another zero could have counted. Its energy hasn't been tested against measurement."], "structure": {"cell": {"a": 7.577, "c": 4.024}, "sites": [["Hf", "3f", 0.3886, 0, 0], ["Hf", "3g", 0.765, 0, 0.5], ["Al", "1a", 0, 0, 0], ["Bi", "2d", "1/3", "2/3", 0.5]], "relaxed_in": "r²SCAN", "starting_structure": "a calculated one from the Open Quantum Materials Database"}, "values": {"unscreened_plasma_energy_of_free_electrons_eV": 1.57, "least_unscreened_plasma_energy_over_polarisations_eV": 0.95, "polarisation_of_plasmon_and_onset": "along c", "lowest_plasmon_eV": 17.31, "interband_onset_eV": null, "reflectance_percent": {"450 nm": 39, "550 nm": 57, "633 nm": 55, "650 nm": 54}, "permittivity_at_633_nm": {"ε1": 7.1, "ε2": 26}, "dip_in_reflectance": {"wavelength_nm": 450, "reflectance_percent": 39}, "interband_ε2": {"0.5 eV": 23, "0.75 eV": 27, "1 eV": 35, "1.25 eV": 35, "1.5 eV": 27, "2 eV": 26, "3 eV": 15, "5 eV": 10}, "colour_CIELAB": {"L*": 79, "a*": -6, "b*": 13, "C*": 14}, "sunlight_absorbed_by_an_opaque_piece_percent": 46, "daylight_through_a_10_nm_film_percent": 20, "width_of_hyperbolic_range_eV": 0.0, "absorption_of_a_small_sphere_in_water_um2_per_um3": {"400 to 700 nm": 14, "700 to 1350 nm": 3.7}, "mean_interband_ε2_from_800_to_2500_nm": 31}, "ground_state": {"method": "r²SCAN", "program": "dft", "energy_above_hull_meV_per_atom": 0, "magnetic_order": "none"}, "notes_on_the_results": {"notes": ["The free electrons' plasma energy is 1.57 eV (0.9 across c and 2.4 along c). The plasmon is given for light polarised along c, where the crystal conducts best. That polarisation's ε₁ first rises through zero at 0.31 eV, but with an ε₂ of 33 that is too damped to count as a plasmon. The lowest zero that is sharp, or has little loss, is the plasmon at 17.31 eV.", "Up to 8 eV, the mean ε₂ of the transitions between bands has local peaks of 36 at 1.1 eV, 15 at 4.1 eV and 9.5 at 7.2 eV. For light polarised along c, the ε₂ of the transitions between bands is already over 1 at 0.3 eV, the lowest energy that is looked at, so no onset is given. A clear window, in which it stays under 1 just above the plasmon, is looked for only where the plasmon lies under 5 eV.", "At 633 nm, depending on the polarisation, it reflects 56% across c and 53% along c, a contrast of 3 points.", "Between 0.5 and 5 eV, a small sphere of it in water absorbs with its most prominent peak at 2.64 eV, where its cross-section for each volume is 22 μm² per μm³ and ε is −0.21 + 11i for the polarisation that absorbs most. By 5 eV that cross-section has risen further, to 49. The sphere's plasmon needs ε₁ near −3.5 and a small ε₂.", "From 2.22 eV to 2.64 eV, ε₁ is negative for one polarisation and positive for another, and that is the widest of several such stretches. But to count as hyperbolic it has to be larger in size than ε₂ in both, and no such range is 0.05 eV wide. Within that stretch it comes nearest at 2.44 eV, where ε is −4.6 + 15i across c and 2.3 + 18i along c."]}, "run_times": {"this_property": ["r²SCAN single point with independent-particle optics (9 atoms, 396 k-points, 183 bands, k·p interpolation between the k-points): 2.2 min on 4 vCPUs (AMD EPYC)."]}}